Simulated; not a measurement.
{"formula": "Zn2GeSiN4", "space_group": "P2_1", "property": "point defect", "of": {"defect": "Sb on Ge's site"}, "method": {"name": "r²SCAN supercell at one k-point, searched from several starting structures in PBEsol, corrected for its size, and set against HSE06's band edges", "program": "VASP 6.6.1, with our DFT code for the band edges and the permittivity, and pydefect 0.10.1 for the correction"}, "notes": ["Charges from +1 to −1 were calculated, in a supercell of 64 atoms whose images lie 9.7 Å apart. There, at one mean-value k-point, away from Γ, VASP relaxed twelve defect structures with PBEsol, and then, with r²SCAN, the best at each charge that the defect held. A relaxation stops, often at its first step in the second functional, once it is predicted to gain under 4 meV more in the first or 8 meV in the second, and that gain is counted. One that runs out of steps may have up to 50 meV left. The size correction (after Kumagai and Oba) uses a static permittivity of 9.3 to 10.1 by axis.", "The remaining notes are on the crystal's structure and ground state.", "The gap in r²SCAN is typically 20 to 30% too narrow, by our tests."], "caution": "Some of these results are doubtful; see the notes after them.", "structure": {"cell": {"a": 5.343, "b": 5.098, "c": 6.342, "beta": 90.25}, "sites": [["Zn", "2a", 0.0787, 0, 0.3721], ["Zn", "2a", 0.4106, 0.5009, 0.8788], ["Ge", "2a", 0.4245, 0.503, 0.3704], ["Si", "2a", 0.0742, -0.0011, 0.8786], ["N", "2a", 0.0573, 0.3423, 0.9035], ["N", "2a", 0.091, 0.4007, 0.3482], ["N", "2a", 0.3864, 0.8991, 0.8603], ["N", "2a", 0.4361, 0.8653, 0.3879]], "relaxed_in": "r²SCAN", "starting_structure": "a calculated one from the Materials Project"}, "values": {"host_band_gap_eV": 4.16, "stable_charges": null, "transition_levels": [{"charges": "+1/0", "above_valence_band_eV": null, "below_conduction_band_eV": null}], "formation_energy_with_fermi_level_at_valence_band_top_eV": {"+1": 0.3, "0": null}, "formation_energy_with_fermi_level_in_mid_gap_eV": 2.38, "growth_for_these_energies": {"chemical_potentials_from_elements_at_0_K_eV": {"Sb": -0.15, "Ge": 0.0}, "in_equilibrium_with": ["the phases into which the crystal would decompose, in its place", "elemental Ge", "elemental Zn", "solid ZnGeN₂ from the Materials Project", "solid ZnSb₂ (structure by analogy)"]}}, "ground_state": {"method": "r²SCAN", "program": "our DFT code", "energy_above_hull_meV_per_atom": 6, "magnetic_order": "none"}, "notes_on_the_results": {"notes": ["Aligned by the mean electrostatic potential, HSE06's valence-band top lies 0.68 eV below r²SCAN's, and its conduction-band bottom 0.26 eV above r²SCAN's, whose gap is 3.22 eV with the supercell's settings. Unless it is said below, a deep level stays put while those edges move, so its depth changes by that edge's shift.", "The level (+1/0) isn't settled: at a charge of 0, the search for a trapped electron found only one that has at most a quarter of its orbital on any one atom, and whose depth this method can't give. Such a carrier can still be a small polaron that one atom shares with its neighbours. By r²SCAN or r²SCAN+rVV10, with the self-interaction taken out, most that we examined had over two thirds of their orbital on seven atoms. Whatever that state's energy, the charges +1 and −1 cross 3.59 eV above the valence-band top and 0.57 eV below the conduction-band bottom, so the donor level is at least that deep.", "At a charge of +1, it has 4 N at 1.97 Å, where Ge had 4 N at 1.85 Å. At a charge of −1, it has 3 N at 2.02 to 2.07 Å, where Ge had 4 N at 1.85 Å (of which 1 N is now 2.71 Å away), and one N atom has moved 1.0 Å away from the defect's site.", "By these energies the crystal can't form from N₂ at 1000 K and 1 bar (−1.03 eV for N), so, of the growths that its competing phases allow, the one that needs the least of that gas is taken, whether or not it is the best. These energies put the crystal 6 meV per atom above its competing phases of other formulas, which is within the functional's error, so it is taken as level with them, which narrows the chemical potentials' range or fixes them.", "These further numbers aren't settled. A state at a charge of 0 isn't counted, since a carrier might trap itself more deeply. If it is counted, then by r²SCAN's own states, at +1, 0 and −1, the metastable (+1/0) lies 0.55 eV below the conduction-band bottom. At a charge of 0 the search for a trapped electron found one that is bound by 0.78 eV, but only 25% of it lies on its leading atom. The distortion that traps the electron costs 0.90 eV, so that its light would peak at 2.47 eV.", "Whether a charge more negative than 0 is stable isn't known, since that turns on an energy that this method can't give.", "These numbers aren't settled, and are only for information. The charges that came out stable are +1 and −1. With the Fermi level at the valence-band top, the formation energy came out at 4.42 eV or less at a charge of 0 and 7.48 eV at −1. A bound isn't a run's energy, but that of the next charge with a weakly bound carrier added. Counted from the valence-band top, the runs put the level (+1/−1) at 3.59 eV.", "Only the nearest neighbours are listed, so longer bonds may be left out. HSE06 often makes so wide a gap too narrow, by a few tenths of an eV or, in the widest, by over 2 eV, so levels may lie further from one edge or both than is given, and one just inside the true gap may be missed. The edges' error also passes into the formation energies of charged states, and of those with a shallow or localised carrier."], "on_the_method": {"known_error": "Twenty donors' levels were 0.15 eV from measured ones on average, but the seven deeper than 0.1 eV were 0.4 off and the worst 1.4; formation energies were 0.5 eV off for Schottky and Frenkel pairs, nearly all in halides, and a like calculation of neutral oxygen vacancies was 0.8 eV off."}}, "run_times": {"this_property": ["Our DFT code, r²SCAN single point (16 atoms, 54 k-points): 17 s on 4 vCPUs (Intel Xeon Platinum 8259CL).", "Our DFT code, HSE06 single point with band energies (16 atoms, 36 k-points, bands at 3 k-points): 67 s on 16 vCPUs (Intel Xeon).", "Our DFT code, r²SCAN single point with band energies (16 atoms, 108 k-points, bands at 4 k-points): 25 s on 4 vCPUs (Intel Xeon 6975P-C).", "Our DFT code, r²SCAN DFPT Γ-point phonons, permittivity and Born charges with their ground state (16 atoms, 54 k-points, further k-points of its own for the field's response): 1.7 min on 4 vCPUs (Intel Xeon 6975P-C).", "pydefect, finite-size charge corrections, 16 runs: 1 to 3 s each on 4 vCPUs, summing to 31 s.", "Its runs, timed or not, include those on the perfect crystal, and any on an element, but not those behind its hull of competing phases."]}}